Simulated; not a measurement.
{"what": "The least recoil energy that knocks O off a surface, as in sputtering and in the ion step of plasma atomic layer etching", "surface": "a rearranged form of amorphous SiO₂ with OH", "kick": "It's given to the O atom, along the outward normal.", "series": "Other records change the material, its ending, the modifier, its coverage, the kicked atoms or the angle.", "method": "Born–Oppenheimer molecular dynamics in plane-wave PAW DFT, with r²SCAN in VASP, a cutoff of 400 eV and no dipole correction. It has Γ alone, Gaussian smearing of 0.08 eV, whose free energy it follows, and the PAW files H, O and Si.", "search": "The kicked atoms are given one common velocity, and the rest start still, at 0 K. Velocity Verlet moves them on VASP's forces, with no thermostat and a time step that keeps each move under about 0.1 Å. As bonds stretch, the electrons are solved again from spin-polarised starts, and a lower state is taken. A trial near the threshold then goes back to about where that state became the lower. The energy that it still gains is added to the outward motion of the kicked atoms and their ligands. A trial ends once the leading atom has turned back, or has come clear, with whatever it carries, by 2.5 Å more than the covalent radii's sum and at least 4 Å, or by 0.8 Å less once it's over the whole slab and pulled by under 0.2 eV/Å. One that does neither in 1.6 ps or 700 steps, or that nears the slab's next image, counts as not leaving. One that is clear counts as leaving if it has energy to spare. That is its kinetic energy along the normal, less the binding that remains and the numerical drift of the total energy, of which a hot molecule, or one with atoms that weren't kicked, is charged only its rise's share. The binding comes from the slab and the fragment calculated apart, each neutral and as it stands. Kicks are tried until one that takes it off and one that doesn't lie within 6%. That assumes that a stronger kick never does less, which can fail where the atom runs into others or can take them with it. Where that seemed likely, a weaker kick was tried too.", "limits": "This is one site and one direction, and counts only the first flight. What leaves is taken to be neutral, and the electrons stay in their lowest state that was found. Their total spin is free to change, which a real flight may be too quick for, and would then cost more. There are no vibrations, which would spread the threshold, and no spin–orbit coupling, which would lower it for a heavy open-shell atom. It isn't the ion energy at which sputtering begins, since an ion passes on only part of its energy, and that has to be turned outwards.", "check_against_measurements": "Three thresholds in r²SCAN were checked against electron-beam damage. A threshold's largest part is the energy to free an atom, which was checked by 24 elements' cohesive energies, without zero-point or spin–orbit terms. In r²SCAN those are a mean of 0.36 eV (6%) off, and the differences between elements 0.51 eV (25%), of which 94% have the right sign. The three thresholds meet the marks that were set beforehand, and those differences miss theirs, of 20%. Neither check has a surface of this sort, so it's unchecked.", "slab": "H₁₂O₆₀Si₂₉, over 145 Å². The slab was cut from a glass that the learned potential PET-MAD-S 1.6 quenched from the melt, and that r²SCAN+rVV10 relaxed to zero stress. Its lower part is held, and the cut bonds there are capped with H or OH. That potential chose which silanols to condense, and annealed the top, and r²SCAN+rVV10 then chose among several forms. This is one patch of 1.5 nm² of one glass, whose sites differ from each other and from other patches'. It has strained small rings, and hollows about 5 Å deep. All that, and any count in its name, describes the surface as it was first made. A further search with nothing added, on learned potentials and then in DFT, found a rearranged form, which is the start here. Its energy against the first, in eV a cell, is -1.62 in r²SCAN+rVV10, -2.00 in RPBE and -1.62 in rev-vdW-DF2. Back bonds broken: 3 Si–O. New ones: 2 Si–O. A real surface needn't have this form. Its lattice is r²SCAN+rVV10's, from our DFT code. Its free atoms were relaxed in r²SCAN in VASP, to a largest force of 0.03 eV/Å.", "threshold_in_r²SCAN": {"eV": 12.2, "between_eV": [11.87, 12.58], "found": "as the middle of those two kicks, to within 2.9%", "the_O_leaves_just_above_it_as": "O", "ratio_to_the_frozen_removal_energy": 1.31}, "the_kicked_atoms": {"about": "In r²SCAN, before the kick. Bonds are judged by distance, up to 1.25 times the covalent radii's sum, but none is counted between a compound's cations, and only one for an H on a non-metal. Bader's charges scatter by about 0.1 e between like atoms.", "kicked_mass_Da": 16.0, "depth_of_the_O_under_the_highest_atom_Å": 1.59, "bonds_to_the_rest_Å": {"O–Si": [1.62, 1.64]}, "Bader_charges_e": {"the_kicked_O": -1.61, "mean_of_the_atoms_that_hold_it": {"Si": 3.23}}, "the_slab's_gap_on_these_k_points_eV": 6.51}, "frozen_removal_energy": {"about": "The energy to take the kicked atoms far away with every atom frozen, theirs and the slab's, as single points on the r²SCAN structure. The slab and the free atoms are each neutral, and each the lowest that a few starting spins led to. The other methods start from r²SCAN's electronic states, and only rVV10 has long-range dispersion. Nothing relaxes, so it's more than a desorption energy.", "eV": {"r²SCAN": 9.31, "r²SCAN+rVV10": 9.37, "PBEsol": 9.51, "RPBE": 8.59, "HSE06": 9.09}, "the_methods": "agree that it costs energy", "spread_eV": 0.92, "spread_%_of_r²SCAN's": 9.8, "moments_in_r²SCAN_μB": {"free O": 2, "the slab that is left": 0.0}}, "trials_in_r²SCAN": [{"kick_eV": 11.87, "outcome": "the O turned back", "after_fs": 96, "steps_calculated": 70, "highest_rise_Å": 3.02, "gained_by_changes_of_spin_state_eV": 0.05, "drift_of_the_total_energy_%_of_the_kick": 0.4}, {"kick_eV": 12.58, "outcome": "O leaves", "after_fs": 99, "steps_calculated": 74, "highest_rise_Å": 5.19, "kinetic_energy_along_the_normal_eV": 1.22, "binding_that_remains_eV": 0.03, "spare_eV": 1.14, "gained_by_changes_of_spin_state_eV": 0.03, "drift_of_the_total_energy_%_of_the_kick": 0.3}, {"kick_eV": 13.34, "outcome": "O leaves", "after_fs": 76, "steps_calculated": 59, "highest_rise_Å": 5.02, "kinetic_energy_along_the_normal_eV": 2.34, "binding_that_remains_eV": 0.03, "spare_eV": 2.25, "gained_by_changes_of_spin_state_eV": 0.16, "drift_of_the_total_energy_%_of_the_kick": 0.5}], "the_slowest_flight_that_left": {"about": "In r²SCAN, after the kick of 12.58 eV. The rise, the kinetic energy and the pull are along the normal, for the centre of mass of the kicked atoms with any ligands that hung on them, less any that have broken away. Their moment is that within the PAW spheres, which hold only part of it.", "columns": ["fs", "rise_Å", "kinetic_energy_eV", "the_cell's_potential_energy_eV", "pull_back_eV_per_Å", "moment_μB"], "rows": [[4.5, 0.54, 10.48, 2.1, 6.5, 0.0], [9.73, 1.07, 6.64, 5.67, 7.38, 0.0], [15.32, 1.5, 3.99, 7.82, 4.39, 0.44], [23.79, 2.03, 2.69, 8.91, 1.74, 1.2], [32.79, 2.5, 1.98, 9.71, 1.17, 1.33], [44.79, 3.05, 1.54, 10.2, 0.49, 1.43], [56.79, 3.55, 1.36, 10.29, 0.29, 1.48], [68.79, 4.03, 1.28, 9.98, 0.06, 1.56], [82.29, 4.56, 1.25, 9.89, 0.03, 1.57], [94.29, 5.02, 1.22, 9.59, 0.04, 1.57]], "hardest_pull_eV_per_Å": 7.5, "at_a_rise_of_Å": 0.89, "as_O_comes_clear": {"angle_from_the_normal_deg": 25, "kinetic_energy_of_its_sideways_motion_eV": 0.26, "kinetic_energy_of_the_slab_eV": 1.49, "largest_move_of_an_atom_of_the_slab_Å": 1.79}}, "least_energy_of_a_particle_that_could_give_the_kick": {"about": "By the kinematics of one elastic head-on collision, from the r²SCAN threshold. They hold only for one direct hit from behind the atom, as by an electron that has crossed a thin foil, and aren't thresholds for a plasma's ions.", "an_ion_eV": {"He": 19.1, "Ne": 12.4, "Ar": 15.0, "Kr": 22.7, "Xe": 31.6}, "an_electron_keV": 82.5}, "tests_of_the_method": {"The frozen removal energy in r²SCAN on a shifted 2×2 mesh": {"eV": 9.32, "difference_eV": 0.0, "difference_%": 0.0}, "The whole search in r²SCAN in a cell of twice the area, which may have fewer k-points": {"eV": 12.21, "difference_eV": -0.02, "difference_%": -0.2, "between_eV": [11.88, 12.53], "note": "The kicks that were tried don't resolve this difference."}}, "structure": {"about": "In Å, with atoms counted from 0.", "cell": [[12.048, 0.0, 0.0], [-0.184, 12.041, 0.0], [0.0, 0.0, 25.2]], "symbols": ["O", "Si", "Si", "Si", "O", "Si", "O", "O", "O", "O", "O", "O", "O", "O", "O", "O", "Si", "Si", "Si", "Si", "Si", "O", "O", "O", "O", "O", "H", "H", "O", "O", "H", "H", "H", "H", "Si", "Si", "O", "O", "O", "O", "O", "Si", "O", "O", "O", "O", "Si", "Si", "O", "Si", "Si", "O", "O", "O", "Si", "O", "O", "Si", "O", "O", "Si", "O", "Si", "Si", "Si", "O", "Si", "O", "O", "O", "O", "O", "H", "O", "O", "H", "O", "H", "O", "O", "Si", "O", "O", "Si", "Si", "O", "O", "Si", "O", "Si", "Si", "O", "O", "O", "O", "H", "H", "O", "O", "H", "O"], "positions": [[8.161, 3.645, 3.092], [6.606, 3.958, 3.436], [6.571, 8.685, 3.449], [0.771, 0.764, 3.654], [7.192, 10.182, 3.744], [9.444, 3.98, 4.027], [5.076, 8.57, 4.086], [7.549, 7.546, 4.092], [5.941, 2.668, 4.148], [2.237, 0.405, 4.21], [6.488, 5.182, 4.481], [9.145, 0.083, 4.704], [11.695, 0.874, 4.784], [9.067, 5.368, 4.81], [3.884, 10.753, 4.875], [9.703, 2.679, 4.951], [7.654, 6.183, 4.968], [7.948, 10.878, 5.0], [10.2, 1.178, 5.301], [4.285, 9.267, 5.312], [3.326, 0.06, 5.346], [8.806, 9.659, 5.647], [2.968, 8.441, 5.835], [6.863, 11.426, 6.101], [5.329, 9.28, 6.562], [2.308, 11.819, 6.685], [5.891, 4.253, 2.189], [6.495, 8.504, 2.0], [0.771, 2.226, 2.933], [0.269, 11.59, 2.618], [10.634, 4.226, 3.212], [2.94, 4.14, 3.884], [1.397, 2.37, 2.221], [11.44, 11.547, 2.236], [2.838, 4.259, 5.332], [5.25, 2.552, 5.595], [4.427, 1.181, 5.623], [2.692, 5.837, 5.59], [4.24, 3.75, 5.96], [1.638, 3.428, 6.064], [7.47, 6.446, 6.534], [2.988, 7.021, 6.621], [6.451, 2.625, 6.633], [10.242, 1.146, 6.939], [4.473, 6.906, 7.281], [11.49, 3.356, 7.556], [1.057, 3.207, 7.571], [7.003, 11.562, 7.72], [8.807, 3.273, 7.67], [10.196, 2.462, 7.91], [7.376, 2.547, 7.915], [1.879, 6.963, 7.781], [7.714, 0.981, 8.177], [8.122, 10.458, 8.106], [2.08, 0.229, 8.182], [1.452, 1.738, 8.133], [0.835, 11.173, 8.734], [11.448, 10.44, 9.0], [5.598, 11.388, 8.502], [3.216, 12.342, 9.127], [1.429, 5.95, 8.959], [11.942, 6.347, 9.292], [4.663, 11.926, 9.729], [9.528, 2.719, 10.865], [2.034, 7.299, 11.504], [5.57, 1.111, 10.502], [11.432, 7.494, 10.338], [2.315, 6.232, 10.295], [2.743, 8.721, 11.174], [11.536, 8.975, 9.698], [1.616, 4.403, 8.521], [10.465, 2.359, 12.127], [10.645, 1.436, 12.332], [4.46, 10.721, 10.797], [2.714, 6.796, 12.887], [2.558, 5.898, 13.195], [10.57, 11.346, 10.011], [10.368, 12.261, 9.755], [8.039, 2.091, 11.045], [10.207, 2.069, 9.5], [9.229, 9.617, 7.243], [10.699, 10.211, 7.556], [9.182, 8.077, 7.729], [5.215, 8.247, 7.844], [7.938, 7.067, 7.936], [6.652, 7.896, 8.474], [4.304, 8.837, 9.035], [4.212, 9.132, 10.622], [9.959, 7.009, 10.807], [8.878, 5.816, 10.528], [6.489, 2.438, 10.647], [7.601, 5.96, 11.534], [5.32, 8.238, 11.435], [5.816, 3.429, 11.723], [8.368, 5.946, 8.995], [6.276, 4.275, 11.849], [7.025, 6.732, 11.407], [6.597, 3.164, 9.185], [9.49, 4.337, 10.756], [4.995, 7.885, 12.274], [0.423, 7.482, 11.601]], "held_atoms": [0, 1, 2, 3, 4, 5, 6, 7, 8, 9, 10, 11, 12, 13, 14, 15, 16, 17, 18, 19, 20, 21, 22, 23, 24, 25, 26, 27, 28, 29, 30, 31, 32, 33], "kicked_atoms": [100], "direction_of_the_kick": [0, 0, 1], "moves_of_over_0.2_Å_by_the_end_of_the_trial_at_12.58_eV": {"O 37": [-0.1, 0.04, 0.17], "O 51": [0.08, 0.04, 0.22], "Si 66": [0.22, 0.04, 0.33], "O 68": [-0.2, 0.01, 0.03], "O 69": [0.1, 0.07, 0.3], "O 70": [-0.1, -0.04, 0.23], "O 74": [-0.37, 0.11, 0.04], "H 75": [-0.42, 1.7, 0.37], "O 81": [0.05, -0.14, 0.16], "O 88": [0.15, 0.0, 0.28], "O 92": [-0.28, -0.12, 0.11], "O 94": [0.11, 0.16, 0.11], "H 99": [-0.35, -0.23, 0.02], "O 100": [1.33, -0.1, 5.19]}}, "run_times": ["r²SCAN relaxation in VASP, 2 runs (101 to 202 atoms): 493 to 2,577 s each on 32 vCPUs (AMD EPYC, Intel Xeon).", "single point in VASP (r²SCAN), 7 runs (100 to 201 atoms): 56 to 1,326 s each on 32 vCPUs (AMD EPYC, Intel Xeon).", "single points of a free atom or molecule in VASP, in several spin states (r²SCAN) (1 atoms): 37 s on 16 vCPUs (AMD EPYC).", "a leg of a r²SCAN trajectory in VASP, 26 runs (101 to 202 atoms): 1,464 to 15,482 s each on 32 vCPUs (AMD EPYC, Intel Xeon).", "single points in VASP (r²SCAN, r²SCAN+rVV10, PBEsol, RPBE), 2 runs (100 to 101 atoms): 89 to 98 s each on 32 vCPUs (AMD EPYC).", "single points of a free atom or molecule in VASP, in several spin states (r²SCAN, r²SCAN+rVV10, PBEsol, RPBE) (1 atoms): 45 s on 16 vCPUs (AMD EPYC).", "r²SCAN single point in VASP, with Bader's charges by critic2 (101 atoms): 89 s on 32 vCPUs (AMD EPYC).", "single points in VASP (r²SCAN, HSE06), 2 runs (100 to 101 atoms): 323 to 338 s each on 32 vCPUs (AMD EPYC).", "single points of a free atom or molecule in VASP, in several spin states (r²SCAN, HSE06) (1 atoms): 55 s on 16 vCPUs (AMD EPYC)."]}